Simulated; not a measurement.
{"series": "Core levels after adsorption of SiMe3(NMe2) on fluorinated crystalline oxides", "what_changes": "the oxide", "about": "These values are gathered from the members' own records, and the series may have further members that aren't given here. A pair of members is compared in the methods that have both. The methods disagree on it if two put it in opposite orders, each by more than any stated margin, and it's otherwise too close to tell if one is within that margin. Signs are counted likewise. A percentage is null where the mean size is within the margin. Agreement between methods doesn't show that they're right.", "quantities": [{"quantity": "Si 2p3/2 binding energy from the clean face's vacuum level, in eV", "methods_and_checks": ["Plane-wave PAW DFT in VASP 6.6.1, as the difference of total energies with and without a core hole, corrected on a surface for the hole's periodic images. Each functional takes the same structure, which r²SCAN+rVV10 in our DFT code relaxed, mostly from a learned potential's proposal. Each element's binding energies are tied to one measured line, so the functionals' agreement on their size shows little, and it's their changes between members that test them. The runs have a frozen core, and on our test molecules r²SCAN's 2p shifts of Al, Si, P and S were on average 6 to 7% larger than all-electron PySCF's, by up to 0.6 eV, and some metals' were off by as large a share or more. A small shift whose initial- and final-state parts nearly cancel can be off by a larger one. A member with unlike atoms of an element gives the sort that its note names. Unless the quantity names an element, that atom can be of another element from one member to the next, as the one that binds comes first. Outside metals each face has its own zero, its vacuum level, so a change of binding energy between faces includes that of their potentials, and spectra wouldn't show it as it stands. Members can differ in their site and coverage, and their own records have the known errors."], "members": [{"member": "α-cristobalite SiO₂(101) with 4.9 F per nm²", "note": "2p3/2 of Si in SiMe3(NMe2), bonded to N and 3 C; its sort is unchecked against measurements", "r²SCAN": 107.17, "HSE06": 107.21, "PBEsol": 107.12}, {"member": "fluorinated wurtzite ZnO(10-10), with 11.9 F per nm²", "note": "2p3/2 of Si in SiMe3(NMe2), bonded to N and 3 C; its sort is unchecked against measurements", "r²SCAN": 107.31, "HSE06": 107.44, "PBEsol": 107.17}, {"member": "fluorinated monoclinic HfO₂(-111), with 18.3 F per nm²", "note": "2p3/2 of Si in SiMe3(NMe2), bonded to N and 3 C; its sort is unchecked against measurements", "r²SCAN": 108.09, "HSE06": 108.19, "PBEsol": 107.99}], "agreement": {"margin": 0.1, "all methods": {"on_each_member's_sign": {"agree": 3, "disagree": 0}, "on_each_pair's_order": {"agree": 2, "disagree": 0, "too_close_to_tell": 1}}, "HSE06 against r²SCAN": {"on_each_member's_sign": {"agree": 3, "disagree": 0}, "on_each_pair's_order": {"agree": 3, "disagree": 0}, "mean_difference": 0.09, "mean_absolute_difference_as_percent_of_the_mean_size": 0.1, "mean_absolute_difference_in_changes_between_members_as_percent_of_their_mean_size": 9.8}, "PBEsol against r²SCAN": {"on_each_member's_sign": {"agree": 3, "disagree": 0}, "on_each_pair's_order": {"agree": 2, "disagree": 0, "too_close_to_tell": 1}, "mean_difference": -0.0967, "mean_absolute_difference_as_percent_of_the_mean_size": 0.1, "mean_absolute_difference_in_changes_between_members_as_percent_of_their_mean_size": 9.8}}}, {"quantity": "shift from free SiMe3(NMe2)'s Si bonded to N and 3 C, in eV", "methods_and_checks": ["Plane-wave PAW DFT in VASP 6.6.1, as the difference of total energies with and without a core hole, corrected on a surface for the hole's periodic images. Each functional takes the same structure, which r²SCAN+rVV10 in our DFT code relaxed, mostly from a learned potential's proposal. Each element's binding energies are tied to one measured line, so the functionals' agreement on their size shows little, and it's their changes between members that test them. The runs have a frozen core, and on our test molecules r²SCAN's 2p shifts of Al, Si, P and S were on average 6 to 7% larger than all-electron PySCF's, by up to 0.6 eV, and some metals' were off by as large a share or more. A small shift whose initial- and final-state parts nearly cancel can be off by a larger one. A member with unlike atoms of an element gives the sort that its note names. Unless the quantity names an element, that atom can be of another element from one member to the next, as the one that binds comes first. Outside metals each face has its own zero, its vacuum level, so a change of binding energy between faces includes that of their potentials, and spectra wouldn't show it as it stands. Members can differ in their site and coverage, and their own records have the known errors."], "members": [{"member": "α-cristobalite SiO₂(101) with 4.9 F per nm²", "note": "2p3/2 of Si in SiMe3(NMe2), bonded to N and 3 C; counted from free SiMe3(NMe2)'s Si bonded to N and 3 C; its sort is unchecked against measurements", "r²SCAN": 1.31, "HSE06": 1.34, "PBEsol": 1.26}, {"member": "fluorinated wurtzite ZnO(10-10), with 11.9 F per nm²", "note": "2p3/2 of Si in SiMe3(NMe2), bonded to N and 3 C; counted from free SiMe3(NMe2)'s Si bonded to N and 3 C; its sort is unchecked against measurements", "r²SCAN": 1.45, "HSE06": 1.57, "PBEsol": 1.31}, {"member": "fluorinated monoclinic HfO₂(-111), with 18.3 F per nm²", "note": "2p3/2 of Si in SiMe3(NMe2), bonded to N and 3 C; counted from free SiMe3(NMe2)'s Si bonded to N and 3 C; its sort is unchecked against measurements", "r²SCAN": 2.23, "HSE06": 2.31, "PBEsol": 2.13}], "agreement": {"margin": 0.1, "all methods": {"on_each_member's_sign": {"agree": 3, "disagree": 0}, "on_each_pair's_order": {"agree": 2, "disagree": 0, "too_close_to_tell": 1}}, "HSE06 against r²SCAN": {"on_each_member's_sign": {"agree": 3, "disagree": 0}, "on_each_pair's_order": {"agree": 3, "disagree": 0}, "mean_difference": 0.0767, "mean_absolute_difference_as_percent_of_the_mean_size": 4.6, "mean_absolute_difference_in_changes_between_members_as_percent_of_their_mean_size": 9.8}, "PBEsol against r²SCAN": {"on_each_member's_sign": {"agree": 3, "disagree": 0}, "on_each_pair's_order": {"agree": 2, "disagree": 0, "too_close_to_tell": 1}, "mean_difference": -0.0967, "mean_absolute_difference_as_percent_of_the_mean_size": 5.8, "mean_absolute_difference_in_changes_between_members_as_percent_of_their_mean_size": 9.8}}}, {"quantity": "N 1s binding energy from the clean face's vacuum level, in eV", "methods_and_checks": ["Plane-wave PAW DFT in VASP 6.6.1, as the difference of total energies with and without a core hole, corrected on a surface for the hole's periodic images. Each functional takes the same structure, which r²SCAN+rVV10 in our DFT code relaxed, mostly from a learned potential's proposal. Each element's binding energies are tied to one measured line, so the functionals' agreement on their size shows little, and it's their changes between members that test them. The runs have a frozen core, and on our test molecules r²SCAN's 2p shifts of Al, Si, P and S were on average 6 to 7% larger than all-electron PySCF's, by up to 0.6 eV, and some metals' were off by as large a share or more. A small shift whose initial- and final-state parts nearly cancel can be off by a larger one. A member with unlike atoms of an element gives the sort that its note names. Unless the quantity names an element, that atom can be of another element from one member to the next, as the one that binds comes first. Outside metals each face has its own zero, its vacuum level, so a change of binding energy between faces includes that of their potentials, and spectra wouldn't show it as it stands. Members can differ in their site and coverage, and their own records have the known errors."], "members": [{"member": "α-cristobalite SiO₂(101) with 4.9 F per nm²", "note": "1s of N in SiMe3(NMe2), bonded to 2 C and Si, and to Si of the surface; its sort is unchecked against measurements", "r²SCAN": 405.8, "HSE06": 405.9, "PBEsol": 405.9}, {"member": "fluorinated wurtzite ZnO(10-10), with 11.9 F per nm²", "note": "1s of N in SiMe3(NMe2), bonded to 2 C and Si, and to Zn of the surface; its sort is unchecked against measurements", "r²SCAN": 406.07, "HSE06": 406.24, "PBEsol": 406.12}, {"member": "fluorinated monoclinic HfO₂(-111), with 18.3 F per nm²", "note": "1s of N in SiMe3(NMe2), bonded to 2 C and Si, and to Hf of the surface; its sort is unchecked against measurements", "r²SCAN": 406.63, "HSE06": 406.77, "PBEsol": 406.67}], "agreement": {"margin": 0.1, "all methods": {"on_each_member's_sign": {"agree": 3, "disagree": 0}, "on_each_pair's_order": {"agree": 3, "disagree": 0}}, "HSE06 against r²SCAN": {"on_each_member's_sign": {"agree": 3, "disagree": 0}, "on_each_pair's_order": {"agree": 3, "disagree": 0}, "mean_difference": 0.137, "mean_absolute_difference_as_percent_of_the_mean_size": 0.0, "mean_absolute_difference_in_changes_between_members_as_percent_of_their_mean_size": 8.4}, "PBEsol against r²SCAN": {"on_each_member's_sign": {"agree": 3, "disagree": 0}, "on_each_pair's_order": {"agree": 3, "disagree": 0}, "mean_difference": 0.0633, "mean_absolute_difference_as_percent_of_the_mean_size": 0.0, "mean_absolute_difference_in_changes_between_members_as_percent_of_their_mean_size": 7.2}}}, {"quantity": "shift from free SiMe3(NMe2)'s N bonded to 2 C and Si, in eV", "methods_and_checks": ["Plane-wave PAW DFT in VASP 6.6.1, as the difference of total energies with and without a core hole, corrected on a surface for the hole's periodic images. Each functional takes the same structure, which r²SCAN+rVV10 in our DFT code relaxed, mostly from a learned potential's proposal. Each element's binding energies are tied to one measured line, so the functionals' agreement on their size shows little, and it's their changes between members that test them. The runs have a frozen core, and on our test molecules r²SCAN's 2p shifts of Al, Si, P and S were on average 6 to 7% larger than all-electron PySCF's, by up to 0.6 eV, and some metals' were off by as large a share or more. A small shift whose initial- and final-state parts nearly cancel can be off by a larger one. A member with unlike atoms of an element gives the sort that its note names. Unless the quantity names an element, that atom can be of another element from one member to the next, as the one that binds comes first. Outside metals each face has its own zero, its vacuum level, so a change of binding energy between faces includes that of their potentials, and spectra wouldn't show it as it stands. Members can differ in their site and coverage, and their own records have the known errors."], "members": [{"member": "α-cristobalite SiO₂(101) with 4.9 F per nm²", "note": "1s of N in SiMe3(NMe2), bonded to 2 C and Si, and to Si of the surface; counted from free SiMe3(NMe2)'s N bonded to 2 C and Si; its sort is unchecked against measurements", "r²SCAN": 2.07, "HSE06": 2.13, "PBEsol": 2.01}, {"member": "fluorinated wurtzite ZnO(10-10), with 11.9 F per nm²", "note": "1s of N in SiMe3(NMe2), bonded to 2 C and Si, and to Zn of the surface; counted from free SiMe3(NMe2)'s N bonded to 2 C and Si; its sort is unchecked against measurements", "r²SCAN": 2.34, "HSE06": 2.48, "PBEsol": 2.23}, {"member": "fluorinated monoclinic HfO₂(-111), with 18.3 F per nm²", "note": "1s of N in SiMe3(NMe2), bonded to 2 C and Si, and to Hf of the surface; counted from free SiMe3(NMe2)'s N bonded to 2 C and Si; its sort is unchecked against measurements", "r²SCAN": 2.89, "HSE06": 3.01, "PBEsol": 2.78}], "agreement": {"margin": 0.1, "all methods": {"on_each_member's_sign": {"agree": 3, "disagree": 0}, "on_each_pair's_order": {"agree": 3, "disagree": 0}}, "HSE06 against r²SCAN": {"on_each_member's_sign": {"agree": 3, "disagree": 0}, "on_each_pair's_order": {"agree": 3, "disagree": 0}, "mean_difference": 0.107, "mean_absolute_difference_as_percent_of_the_mean_size": 4.4, "mean_absolute_difference_in_changes_between_members_as_percent_of_their_mean_size": 9.8}, "PBEsol against r²SCAN": {"on_each_member's_sign": {"agree": 3, "disagree": 0}, "on_each_pair's_order": {"agree": 3, "disagree": 0}, "mean_difference": -0.0933, "mean_absolute_difference_as_percent_of_the_mean_size": 3.8, "mean_absolute_difference_in_changes_between_members_as_percent_of_their_mean_size": 6.1}}}, {"quantity": "C 1s binding energy from the clean face's vacuum level, in eV", "methods_and_checks": ["Plane-wave PAW DFT in VASP 6.6.1, as the difference of total energies with and without a core hole, corrected on a surface for the hole's periodic images. Each functional takes the same structure, which r²SCAN+rVV10 in our DFT code relaxed, mostly from a learned potential's proposal. Each element's binding energies are tied to one measured line, so the functionals' agreement on their size shows little, and it's their changes between members that test them. The runs have a frozen core, and on our test molecules r²SCAN's 2p shifts of Al, Si, P and S were on average 6 to 7% larger than all-electron PySCF's, by up to 0.6 eV, and some metals' were off by as large a share or more. A small shift whose initial- and final-state parts nearly cancel can be off by a larger one. A member with unlike atoms of an element gives the sort that its note names. Unless the quantity names an element, that atom can be of another element from one member to the next, as the one that binds comes first. Outside metals each face has its own zero, its vacuum level, so a change of binding energy between faces includes that of their potentials, and spectra wouldn't show it as it stands. Members can differ in their site and coverage, and their own records have the known errors."], "members": [{"member": "α-cristobalite SiO₂(101) with 4.9 F per nm²", "note": "1s of C in SiMe3(NMe2), bonded to 3 H and N; its sort is unchecked against measurements", "r²SCAN": 291.95, "HSE06": 291.99, "PBEsol": 291.88}, {"member": "fluorinated wurtzite ZnO(10-10), with 11.9 F per nm²", "note": "1s of C in SiMe3(NMe2), bonded to 3 H and Si; its sort is unchecked against measurements", "r²SCAN": 290.69, "HSE06": 290.82, "PBEsol": 290.61}, {"member": "fluorinated monoclinic HfO₂(-111), with 18.3 F per nm²", "note": "1s of C in SiMe3(NMe2), bonded to 3 H and N; its sort is unchecked against measurements", "r²SCAN": 292.69, "HSE06": 292.79, "PBEsol": 292.57}]}, {"quantity": "shift from free SiMe3(NMe2)'s C bonded to 3 H and N, in eV", "methods_and_checks": ["Plane-wave PAW DFT in VASP 6.6.1, as the difference of total energies with and without a core hole, corrected on a surface for the hole's periodic images. Each functional takes the same structure, which r²SCAN+rVV10 in our DFT code relaxed, mostly from a learned potential's proposal. Each element's binding energies are tied to one measured line, so the functionals' agreement on their size shows little, and it's their changes between members that test them. The runs have a frozen core, and on our test molecules r²SCAN's 2p shifts of Al, Si, P and S were on average 6 to 7% larger than all-electron PySCF's, by up to 0.6 eV, and some metals' were off by as large a share or more. A small shift whose initial- and final-state parts nearly cancel can be off by a larger one. A member with unlike atoms of an element gives the sort that its note names. Unless the quantity names an element, that atom can be of another element from one member to the next, as the one that binds comes first. Outside metals each face has its own zero, its vacuum level, so a change of binding energy between faces includes that of their potentials, and spectra wouldn't show it as it stands. Members can differ in their site and coverage, and their own records have the known errors."], "members": [{"member": "α-cristobalite SiO₂(101) with 4.9 F per nm²", "note": "1s of C in SiMe3(NMe2), bonded to 3 H and N; counted from free SiMe3(NMe2)'s C bonded to 3 H and N; its sort is unchecked against measurements", "r²SCAN": 0.79, "HSE06": 0.82, "PBEsol": 0.73}, {"member": "fluorinated wurtzite ZnO(10-10), with 11.9 F per nm²", "note": "1s of C in SiMe3(NMe2), bonded to 3 H and N; counted from free SiMe3(NMe2)'s C bonded to 3 H and N; its sort is unchecked against measurements", "r²SCAN": 1.07, "HSE06": 1.19, "PBEsol": 0.92}, {"member": "fluorinated monoclinic HfO₂(-111), with 18.3 F per nm²", "note": "1s of C in SiMe3(NMe2), bonded to 3 H and N; counted from free SiMe3(NMe2)'s C bonded to 3 H and N; its sort is unchecked against measurements", "r²SCAN": 1.53, "HSE06": 1.61, "PBEsol": 1.43}], "agreement": {"margin": 0.1, "all methods": {"on_each_member's_sign": {"agree": 3, "disagree": 0}, "on_each_pair's_order": {"agree": 3, "disagree": 0}}, "HSE06 against r²SCAN": {"on_each_member's_sign": {"agree": 3, "disagree": 0}, "on_each_pair's_order": {"agree": 3, "disagree": 0}, "mean_difference": 0.0767, "mean_absolute_difference_as_percent_of_the_mean_size": 6.8, "mean_absolute_difference_in_changes_between_members_as_percent_of_their_mean_size": 12.2}, "PBEsol against r²SCAN": {"on_each_member's_sign": {"agree": 3, "disagree": 0}, "on_each_pair's_order": {"agree": 3, "disagree": 0}, "mean_difference": -0.103, "mean_absolute_difference_as_percent_of_the_mean_size": 9.1, "mean_absolute_difference_in_changes_between_members_as_percent_of_their_mean_size": 12.2}}}, {"quantity": "shift from free SiMe3(NMe2)'s C bonded to 3 H and Si, in eV", "methods_and_checks": ["Plane-wave PAW DFT in VASP 6.6.1, as the difference of total energies with and without a core hole, corrected on a surface for the hole's periodic images. Each functional takes the same structure, which r²SCAN+rVV10 in our DFT code relaxed, mostly from a learned potential's proposal. Each element's binding energies are tied to one measured line, so the functionals' agreement on their size shows little, and it's their changes between members that test them. The runs have a frozen core, and on our test molecules r²SCAN's 2p shifts of Al, Si, P and S were on average 6 to 7% larger than all-electron PySCF's, by up to 0.6 eV, and some metals' were off by as large a share or more. A small shift whose initial- and final-state parts nearly cancel can be off by a larger one. A member with unlike atoms of an element gives the sort that its note names. Unless the quantity names an element, that atom can be of another element from one member to the next, as the one that binds comes first. Outside metals each face has its own zero, its vacuum level, so a change of binding energy between faces includes that of their potentials, and spectra wouldn't show it as it stands. Members can differ in their site and coverage, and their own records have the known errors."], "members": [{"member": "α-cristobalite SiO₂(101) with 4.9 F per nm²", "note": "1s of C in SiMe3(NMe2), bonded to 3 H and Si; counted from free SiMe3(NMe2)'s C bonded to 3 H and Si (the one at 289.62 eV in r²SCAN, 1.88 Å from its heavy neighbour); its sort is unchecked against measurements. Of its like atoms that share a line, only the one with the hole gives the shift. They differ in the gas, so a step to another member can include a change of atom.", "r²SCAN": 0.81, "HSE06": 0.82, "PBEsol": 0.73}, {"member": "fluorinated wurtzite ZnO(10-10), with 11.9 F per nm²", "note": "1s of C in SiMe3(NMe2), bonded to 3 H and Si; counted from free SiMe3(NMe2)'s C bonded to 3 H and Si; its sort is unchecked against measurements", "r²SCAN": 1.01, "HSE06": 1.12, "PBEsol": 0.87}, {"member": "fluorinated monoclinic HfO₂(-111), with 18.3 F per nm²", "note": "1s of C in SiMe3(NMe2), bonded to 3 H and Si; counted from free SiMe3(NMe2)'s C bonded to 3 H and Si; its sort is unchecked against measurements", "r²SCAN": 1.62, "HSE06": 1.68, "PBEsol": 1.5}], "agreement": {"margin": 0.1, "all methods": {"on_each_member's_sign": {"agree": 3, "disagree": 0}, "on_each_pair's_order": {"agree": 3, "disagree": 0}}, "HSE06 against r²SCAN": {"on_each_member's_sign": {"agree": 3, "disagree": 0}, "on_each_pair's_order": {"agree": 3, "disagree": 0}, "mean_difference": 0.06, "mean_absolute_difference_as_percent_of_the_mean_size": 5.2, "mean_absolute_difference_in_changes_between_members_as_percent_of_their_mean_size": 12.3}, "PBEsol against r²SCAN": {"on_each_member's_sign": {"agree": 3, "disagree": 0}, "on_each_pair's_order": {"agree": 3, "disagree": 0}, "mean_difference": -0.113, "mean_absolute_difference_as_percent_of_the_mean_size": 9.9, "mean_absolute_difference_in_changes_between_members_as_percent_of_their_mean_size": 7.4}}}, {"quantity": "shift from the substrate's own line, of a surface atom that the species has changed, in eV", "methods_and_checks": ["Plane-wave PAW DFT in VASP 6.6.1, as the difference of total energies with and without a core hole, corrected on a surface for the hole's periodic images. Each functional takes the same structure, which r²SCAN+rVV10 in our DFT code relaxed, mostly from a learned potential's proposal. Each element's binding energies are tied to one measured line, so the functionals' agreement on their size shows little, and it's their changes between members that test them. The runs have a frozen core, and on our test molecules r²SCAN's 2p shifts of Al, Si, P and S were on average 6 to 7% larger than all-electron PySCF's, by up to 0.6 eV, and some metals' were off by as large a share or more. A small shift whose initial- and final-state parts nearly cancel can be off by a larger one. A member with unlike atoms of an element gives the sort that its note names. Unless the quantity names an element, that atom can be of another element from one member to the next, as the one that binds comes first. Outside metals each face has its own zero, its vacuum level, so a change of binding energy between faces includes that of their potentials, and spectra wouldn't show it as it stands. Members can differ in their site and coverage, and their own records have the known errors."], "members": [{"member": "α-cristobalite SiO₂(101) with 4.9 F per nm²", "note": "2p3/2 of surface Si bonded to F and 3 O, and to N of the species; its sort is unchecked against measurements", "r²SCAN": -0.28, "HSE06": -0.27, "PBEsol": -0.31}, {"member": "fluorinated wurtzite ZnO(10-10), with 11.9 F per nm²", "note": "2p3/2 of surface Zn bonded to O and 2 F, and to N of the species; its sort is unchecked against measurements", "r²SCAN": 0.61, "HSE06": 0.61, "PBEsol": 0.59}, {"member": "fluorinated monoclinic HfO₂(-111), with 18.3 F per nm²", "note": "4f7/2 of surface Hf bonded to 5 F and O, and to N of the species; its sort is unchecked against measurements", "r²SCAN": 1.17, "HSE06": 1.2, "PBEsol": 1.13}], "agreement": {"margin": 0.1, "all methods": {"on_each_member's_sign": {"agree": 3, "disagree": 0}, "on_each_pair's_order": {"agree": 3, "disagree": 0}}, "HSE06 against r²SCAN": {"on_each_member's_sign": {"agree": 3, "disagree": 0}, "on_each_pair's_order": {"agree": 3, "disagree": 0}, "mean_difference": 0.0133, "mean_absolute_difference_as_percent_of_the_mean_size": 1.9, "mean_absolute_difference_in_changes_between_members_as_percent_of_their_mean_size": 2.1}, "PBEsol against r²SCAN": {"on_each_member's_sign": {"agree": 3, "disagree": 0}, "on_each_pair's_order": {"agree": 3, "disagree": 0}, "mean_difference": -0.03, "mean_absolute_difference_as_percent_of_the_mean_size": 4.4, "mean_absolute_difference_in_changes_between_members_as_percent_of_their_mean_size": 1.4}}}]}